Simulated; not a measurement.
{"material": "amorphous SiO₂/largely crystalline HfO₂ with an oxide layer of 50% Ti and 50% U", "family": "dipole layers between amorphous silica and largely crystalline hafnia", "design": {"dopant": "U", "codopant": "Ti", "share": 50}, "added_cations_1e14_per_cm2": {"Ti": 3.63, "U": 3.63}, "method": "Learned potentials made this structure. NEP89 quenched the two films, and PET-MAD relaxed them, and then, with every mass set to 25 u, melted the middle of the stack at 5000 K, held it at 3200 K for 4.5 ps, cooled it to 1400 K in 9 ps and then to 100 K, and relaxed it. r²SCAN at 500 eV (PAW, Γ point, dipole correction) then relaxed it for up to 12 steps, towards 0.12 eV/Å. Atoms tagged 0 stayed where the potentials put them, and those tagged 2 moved as one body. The undoped stacks' and crystalline oxides' values were calculated beforehand in the DFT code, with the same PAW files. A threshold shift is the vacuum step of a blank, which is the same stack with a layer of HfO₂, less this stack's.", "check_against_measurements": "This method missed its check: for six elements, differences between mean shifts were 0.32 V off, where 0.25 was allowed and predicting no change gives 0.44. That supports a large change's direction, and not its size. The other quantities are unchecked. Measured with Ti alone, in other stacks: about +0.25 V for 1 nm of its oxide (Maeng et al., Applied Physics Letters 96, 082905, 2010). No measured shift was compared for U.", "limits": "There is no silicon channel, gate metal or fixed charge, and the layer was put at the interface by hand. The potentials have no explicit long-range electrostatics. PET-MAD's energies favour large dipoles more than r²SCAN's do, so it probably exaggerates differences between layers. The slab's free faces can set its gap. The melt's height is fixed by an assumed volume for each oxide, which the added thickness mostly repeats.", "note": "This is one small glass. Its step scatters from glass to glass by 0.6 to 1.2 V, depending on the layer, so only the mean of many is a prediction. A state's shares are as the DFT code divides it among the atoms, and another division would give other shares.", "zero_of_the_shifts": "The blank only adds HfO₂ to HfO₂, which should shift nothing, yet its vacuum step lies 0.26 ± 0.05 V from that of the stack with no layer, for an unknown cause. So the zero of these shifts is unsure by about that much, and those from the blank were mostly more negative than the measured ones. This layer's mean shift is negative from the blank and positive from the stack with no layer, so the calculation doesn't show which way it moves a threshold.", "threshold_shift_of_all_cells_V": {"mean": -0.193, "standard_error": 0.068, "cells": 116, "mean_from_the_stack_with_no_layer": 0.072}, "r2SCAN": {"vacuum_step_hafnia_less_silica_eV": -0.644, "slab_gap_eV": 0.966, "highest_filled_state_shares": {"Si": 0.0, "O": 0.95, "Hf": 0.05, "U": 0.0, "Ti": 0.0}, "lowest_empty_state_shares": {"Si": 0.0, "O": 0.11, "Hf": 0.01, "U": 0.88, "Ti": 0.0}, "threshold_shift_V": -0.9, "largest_force_left_eV_per_angstrom": 0.103, "dopants": {"Ti": {"effective_coordination_number": 5.01, "oxygen_bond_angstrom": 1.927, "share_of_its_oxygens_on_Si": 0.12, "share_of_its_oxygens_on_Hf": 0.65}, "U": {"effective_coordination_number": 4.41, "oxygen_bond_angstrom": 2.016, "share_of_its_oxygens_on_Si": 0.1, "share_of_its_oxygens_on_Hf": 0.65}}, "Si_O_Si_bridges": 46, "oxygens_on_one_Si": 4, "O_O_bonds": 0}, "structure_from_the_learned_potentials": {"cell_angstrom": [10.5, 10.5, 30.0], "elements": "Si O Si Si Si O O O O Si O O Si O O O O O Si O O Si O O Si Si O Si O Si O O O O Si O O Si O Si O O O Si Si O Si Si Si O Si O O O Si O O O O O O O O Si O O O O O Si O O Hf O Hf O O O O O O Hf O O O Hf Hf O Hf O O Hf Hf Hf O O Hf O Hf O O Hf Hf Hf O Hf O O O Hf O O Hf Hf Hf O O O O O O Hf O O Hf O O O O O O O O O O Hf O O Hf Hf O O O O U U O O O O O O O O Ti U O O O O O O O O Ti O Ti U O Ti O O", "tags": "0000100111000100000111001101100111011011100001101100001110011011110010002212121222122121222221112111211221222211221221211221112222211111121111111111111111111111111111111111", "positions_angstrom": [[8.664, 9.329, 6.439], [10.185, 8.838, 6.378], [7.684, 6.596, 6.292], [7.259, 2.282, 8.718], [8.935, 8.473, 11.398], [2.057, 10.131, 6.36], [5.978, 1.662, 7.925], [5.092, 5.451, 10.654], [4.223, 7.495, 12.263], [2.815, 2.368, 9.3], [9.453, 3.037, 5.446], [3.985, 9.291, 7.836], [4.941, 5.082, 6.466], [10.215, 0.221, 9.619], [10.035, 4.465, 7.695], [1.264, 8.725, 8.424], [8.048, 9.364, 7.959], [1.68, 3.224, 8.492], [7.469, 8.053, 8.759], [3.551, 10.29, 12.482], [3.534, 7.356, 9.715], [2.3, 0.474, 11.711], [6.226, 5.941, 5.949], [8.746, 0.332, 5.829], [5.255, 4.404, 9.415], [3.848, 6.439, 11.023], [8.416, 2.32, 7.603], [9.081, 0.798, 10.674], [4.132, 3.255, 9.513], [5.539, 1.998, 6.379], [4.389, 0.881, 6.108], [2.6, 5.547, 11.484], [10.305, 8.236, 10.546], [7.776, 1.352, 9.914], [3.386, 0.126, 7.15], [2.491, 1.78, 10.77], [0.468, 4.917, 10.119], [2.026, 5.938, 6.313], [8.667, 10.055, 11.609], [4.662, 9.147, 12.101], [6.73, 3.709, 9.324], [6.88, 1.986, 5.456], [7.811, 8.13, 5.691], [4.512, 8.522, 9.137], [0.859, 4.606, 8.609], [9.628, 1.993, 11.611], [0.21, 2.261, 12.793], [1.22, 8.806, 6.803], [1.085, 4.989, 11.611], [9.685, 1.471, 16.822], [9.922, 4.499, 6.066], [8.8, 5.603, 5.67], [1.813, 5.718, 7.914], [5.887, 7.891, 8.618], [10.032, 6.78, 13.661], [0.154, 5.957, 12.436], [4.437, 3.128, 16.113], [4.932, 5.23, 8.069], [3.539, 5.602, 5.847], [1.861, 9.757, 10.745], [1.219, 0.968, 12.824], [0.9, 5.006, 5.549], [4.907, 9.38, 10.494], [0.648, 9.369, 9.77], [7.801, 7.952, 10.344], [9.073, 7.858, 12.877], [4.967, 3.49, 6.155], [1.839, 7.519, 6.06], [4.501, 3.226, 12.445], [8.409, 1.913, 6.032], [7.998, 6.759, 7.907], [3.024, 1.074, 8.393], [6.226, 5.3, 23.029], [7.337, 3.55, 22.738], [5.243, 0.082, 20.264], [10.059, 0.048, 22.541], [5.452, 7.482, 18.526], [7.668, 1.801, 24.552], [4.439, 10.442, 16.75], [4.859, 1.798, 24.504], [10.058, 3.543, 22.536], [3.561, 0.048, 24.127], [8.635, 3.858, 16.347], [2.089, 0.047, 22.735], [7.339, 0.053, 22.739], [3.123, 0.965, 17.931], [0.974, 1.798, 23.017], [5.008, 4.542, 18.555], [0.976, 8.798, 23.02], [2.417, 8.799, 24.55], [2.416, 1.8, 24.543], [8.814, 3.548, 24.125], [0.976, 5.296, 23.018], [5.264, 3.507, 20.25], [0.799, 4.987, 16.443], [5.758, 5.771, 16.079], [6.226, 8.802, 23.027], [10.278, 3.635, 18.759], [8.573, 8.202, 17.617], [2.968, 6.63, 17.212], [4.81, 0.051, 22.544], [9.984, 7.017, 20.345], [1.047, 7.219, 16.582], [8.813, 0.05, 24.127], [7.67, 5.299, 24.554], [10.436, 0.181, 20.32], [10.111, 1.799, 24.497], [4.86, 5.299, 24.503], [2.088, 7.048, 22.736], [6.223, 1.801, 23.028], [2.173, 3.202, 14.83], [3.893, 5.347, 14.504], [3.562, 7.047, 24.128], [3.559, 3.548, 24.127], [8.004, 1.27, 18.428], [10.056, 7.047, 22.536], [4.86, 8.798, 24.5], [1.622, 1.081, 16.283], [2.417, 5.298, 24.549], [1.084, 1.805, 20.891], [7.014, 1.461, 16.49], [8.816, 7.048, 24.128], [7.67, 8.804, 24.554], [9.45, 10.031, 18.444], [4.178, 5.016, 16.96], [2.276, 3.062, 17.894], [4.808, 7.048, 22.544], [10.112, 5.296, 24.493], [4.808, 3.548, 22.545], [2.089, 3.55, 22.732], [10.112, 8.793, 24.496], [0.455, 8.754, 20.817], [10.07, 8.784, 16.375], [6.0, 8.793, 20.953], [3.745, 9.778, 19.105], [4.029, 8.493, 17.468], [6.657, 6.269, 13.875], [7.338, 7.052, 22.744], [8.514, 4.599, 18.319], [6.523, 7.072, 20.104], [7.286, 9.108, 16.256], [10.377, 7.05, 18.307], [6.112, 1.803, 20.966], [0.782, 5.454, 20.764], [4.449, 3.24, 14.215], [0.774, 3.046, 16.161], [9.078, 5.854, 14.581], [7.706, 0.779, 14.221], [1.272, 0.436, 18.721], [8.264, 8.083, 19.628], [5.805, 9.206, 13.224], [4.218, 1.809, 19.344], [8.025, 6.263, 17.148], [7.277, 3.18, 18.843], [0.367, 10.352, 17.128], [6.117, 10.292, 15.197], [1.992, 8.986, 17.064], [6.884, 3.569, 14.562], [8.413, 5.696, 19.985], [6.002, 5.286, 20.916], [8.915, 1.345, 20.168], [0.745, 7.259, 14.612], [3.196, 4.063, 20.403], [4.755, 8.213, 15.537], [5.085, 6.764, 14.423], [9.995, 2.505, 14.248], [7.538, 5.293, 15.338], [1.44, 3.643, 19.878], [4.998, 1.11, 14.359], [8.08, 2.263, 15.212], [1.068, 3.556, 12.337], [6.601, 0.01, 18.85]]}, "structure_after_r2SCAN": {"cell_angstrom": [10.5, 10.5, 30.0], "elements": "Si O Si Si Si O O O O Si O O Si O O O O O Si O O Si O O Si Si O Si O Si O O O O Si O O Si O Si O O O Si Si O Si Si Si O Si O O O Si O O O O O O O O Si O O O O O Si O O Hf O Hf O O O O O O Hf O O O Hf Hf O Hf O O Hf Hf Hf O O Hf O Hf O O Hf Hf Hf O Hf O O O Hf O O Hf Hf Hf O O O O O O Hf O O Hf O O O O O O O O O O Hf O O Hf Hf O O O O U U O O O O O O O O Ti U O O O O O O O O Ti O Ti U O Ti O O", "tags": "0000100111000100000111001101100111011011100001101100001110011011110010002212121222122121222221112111211221222211221221211221112222211111121111111111111111111111111111111111", "positions_angstrom": [[8.664, 9.329, 6.439], [10.185, 8.838, 6.378], [7.684, 6.596, 6.292], [7.259, 2.282, 8.718], [8.919, 8.521, 11.36], [2.057, 10.131, 6.36], [5.978, 1.662, 7.925], [5.104, 5.474, 10.643], [4.284, 7.546, 12.232], [2.818, 2.368, 9.298], [9.453, 3.037, 5.446], [3.985, 9.291, 7.836], [4.941, 5.082, 6.466], [10.221, 0.24, 9.569], [10.035, 4.465, 7.695], [1.264, 8.725, 8.424], [8.048, 9.364, 7.959], [1.68, 3.224, 8.492], [7.469, 8.053, 8.759], [3.518, 10.277, 12.482], [3.528, 7.375, 9.718], [2.275, 0.473, 11.711], [6.226, 5.941, 5.949], [8.746, 0.332, 5.829], [5.256, 4.407, 9.412], [3.87, 6.465, 11.016], [8.416, 2.32, 7.603], [9.103, 0.83, 10.629], [4.127, 3.265, 9.511], [5.539, 1.998, 6.379], [4.389, 0.881, 6.108], [2.605, 5.616, 11.488], [10.263, 8.246, 10.487], [7.767, 1.354, 9.912], [3.386, 0.126, 7.15], [2.51, 1.764, 10.767], [0.469, 4.962, 10.104], [2.026, 5.938, 6.313], [8.702, 10.104, 11.584], [4.67, 9.211, 12.05], [6.73, 3.71, 9.325], [6.88, 1.986, 5.456], [7.811, 8.13, 5.691], [4.512, 8.522, 9.137], [0.859, 4.606, 8.609], [9.669, 2.048, 11.522], [0.236, 2.325, 12.712], [1.22, 8.806, 6.803], [1.101, 5.038, 11.583], [9.59, 1.638, 16.613], [9.922, 4.499, 6.066], [8.8, 5.603, 5.67], [1.813, 5.718, 7.914], [5.887, 7.891, 8.618], [10.066, 6.881, 13.594], [0.135, 5.965, 12.414], [4.448, 3.3, 15.988], [4.932, 5.23, 8.069], [3.539, 5.602, 5.847], [1.818, 9.753, 10.764], [1.203, 1.004, 12.816], [0.9, 5.006, 5.549], [4.892, 9.438, 10.452], [0.633, 9.38, 9.75], [7.761, 7.987, 10.35], [9.073, 7.923, 12.834], [4.967, 3.49, 6.155], [1.839, 7.519, 6.06], [4.514, 3.354, 12.334], [8.409, 1.913, 6.032], [7.998, 6.759, 7.907], [3.024, 1.074, 8.393], [6.173, 5.503, 22.813], [7.285, 3.753, 22.522], [5.144, 0.281, 20.11], [10.006, 0.251, 22.325], [5.412, 7.684, 18.337], [7.616, 2.004, 24.336], [4.405, 10.651, 16.546], [4.807, 2.001, 24.288], [10.005, 3.746, 22.321], [3.509, 0.25, 23.912], [8.664, 4.011, 16.255], [2.037, 0.25, 22.52], [7.287, 0.255, 22.523], [3.065, 1.147, 17.758], [0.922, 2.0, 22.802], [4.937, 4.747, 18.375], [0.923, 9.0, 22.804], [2.365, 9.001, 24.334], [2.364, 2.003, 24.328], [8.761, 3.75, 23.91], [0.923, 5.499, 22.803], [5.224, 3.703, 20.064], [0.818, 5.207, 16.301], [5.731, 5.927, 15.935], [6.174, 9.004, 22.811], [10.272, 3.828, 18.604], [8.531, 8.371, 17.45], [2.946, 6.857, 17.035], [4.757, 0.253, 22.328], [9.939, 7.223, 20.166], [1.027, 7.438, 16.428], [8.76, 0.253, 23.911], [7.618, 5.502, 24.339], [10.371, 0.366, 20.123], [10.059, 2.001, 24.281], [4.808, 5.502, 24.287], [2.035, 7.25, 22.521], [6.171, 2.004, 22.812], [2.163, 3.435, 14.76], [3.948, 5.492, 14.289], [3.51, 7.25, 23.913], [3.507, 3.75, 23.912], [7.908, 1.435, 18.276], [10.004, 7.249, 22.321], [4.807, 9.0, 24.284], [1.565, 1.316, 16.13], [2.364, 5.5, 24.333], [1.055, 1.988, 20.675], [6.936, 1.639, 16.331], [8.763, 7.251, 23.912], [7.617, 9.007, 24.338], [9.378, 10.211, 18.245], [4.122, 5.215, 16.792], [2.239, 3.314, 17.748], [4.756, 7.251, 22.328], [10.059, 5.499, 24.278], [4.756, 3.751, 22.329], [2.036, 3.752, 22.516], [10.059, 8.996, 24.28], [0.408, 8.954, 20.606], [10.021, 8.96, 16.186], [5.933, 9.004, 20.745], [3.672, 9.983, 18.9], [3.996, 8.689, 17.3], [6.741, 6.469, 13.789], [7.285, 7.254, 22.528], [8.467, 4.761, 18.226], [6.456, 7.278, 19.937], [7.249, 9.289, 16.121], [10.345, 7.247, 18.129], [6.058, 1.991, 20.748], [0.764, 5.652, 20.537], [4.476, 3.397, 14.097], [0.726, 3.271, 16.046], [9.145, 6.001, 14.583], [7.703, 0.927, 14.117], [1.193, 0.643, 18.52], [8.214, 8.262, 19.447], [5.853, 9.316, 13.123], [4.08, 2.018, 19.216], [7.972, 6.407, 17.038], [7.186, 3.363, 18.679], [0.303, 10.541, 16.932], [6.087, 10.473, 15.052], [1.949, 9.222, 16.875], [6.923, 3.747, 14.472], [8.387, 5.878, 19.854], [5.959, 5.474, 20.702], [8.865, 1.547, 19.977], [0.806, 7.444, 14.455], [3.146, 4.366, 20.194], [4.769, 8.394, 15.388], [5.137, 6.947, 14.273], [10.001, 2.667, 14.134], [7.545, 5.461, 15.246], [1.424, 3.832, 19.74], [4.975, 1.291, 14.144], [8.111, 2.411, 15.12], [1.137, 3.584, 12.254], [6.502, 0.201, 18.685]]}, "run_times": ["melt and quench of 2 cells with the learned potential PET-MAD, 64 runs (172 atoms): 2,239 to 7,518 s each on 4 vCPUs (AMD EPYC, Intel Xeon).", "r²SCAN relaxation, 127 runs (172 atoms): 419 to 7,161 s each on 16 vCPUs (AMD EPYC, Intel Xeon).", "HSE06 single point, 3 runs (172 atoms): 728 to 854 s each on 16 vCPUs (AMD EPYC)."]}